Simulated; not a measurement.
{"formula": "HfSnO4", "space_group": "Cmmm", "property": "relaxed structure and formation energy", "method": {"name": "r²SCAN", "program": "dft", "known_error": "On oxides and halides in our tests, it missed measured formation enthalpies by 0.07 eV per atom and volumes by 1% on average. Its competing phases and elements may have used one too. Put on one zero, their energies agreed within 0.13 meV per atom in nine of ten, but about one magnetic run in fifty ended in another state."}, "notes": ["A learned potential took the relaxation's first steps, and DFT finished it. No distortion of lower symmetry was looked for, except any that an order of spins or orbitals brings, so the crystal may be unstable against one.", "The values with spin–orbit coupling rest on a further run, with no atom moved. All the others leave it out.", "The hull is built from a list of measured and predicted phases of these elements, in the same method. Most of those were relaxed by a learned potential and then loosely by DFT, which in a few left the potential's cell as it was.", "In our tests the cohesive energies of 22 transition metals missed by 0.4 eV per atom on average, and a compound carries its elements' errors in proportion.", "A label such as O1 counts that element's sites, in the structure's order.", "The formation energy is relative to hcp Hf, grey Sn and O₂ molecules.", "The gap in r²SCAN is typically 20 to 30% too narrow, by our tests."], "values": {"formation_energy_eV_per_atom": -2.809, "energy_above_hull_meV_per_atom": 26, "cohesive_energy_eV_per_atom": 6.31, "band_gap_eV": 3.05, "gap_is_direct": true, "least_direct_gap_eV": 3.05, "density_g_per_cm3": 8.09, "volume_Å3_per_atom": 12.35, "magnetic_order": "none", "formation_energy_with_spin_orbit_eV_per_atom": -2.803, "band_gap_with_spin_orbit_eV": 3.06, "least_direct_gap_with_spin_orbit_eV": 3.06, "dimensions_of_bonding": 3, "is_polar": false, "nearest_neighbours_Å": {"Sn–O": 2.06, "Hf–O": 2.08}, "neighbours": {"Hf": "6 O (4 at 2.08 and 2 at 2.09 Å) [HfO₆ octahedron, angles 79 to 101°]", "Sn": "6 O (2 at 2.06 and 4 at 2.08 Å) [SnO₆ octahedron, angles 79 to 101°]", "O1": "1 Sn at 2.06 Å and 2 Hf at 2.08 Å", "O2": "2 Sn at 2.08 Å and 1 Hf at 2.09 Å"}, "shortest_distances_of_other_pairs_Å": {"Hf–Hf": 3.2, "Sn–Sn": 3.2, "Hf–Sn": 3.75}, "lowest_mixture_of_other_formulas": [{"formula": "HfO2", "space_group": "P2_1/c", "share_of_atoms": 0.5, "formation_energy_eV_per_atom": -3.802, "structure_is_from": "the Materials Project"}, {"formula": "SnO2", "space_group": "P4_2/mnm", "share_of_atoms": 0.5, "formation_energy_eV_per_atom": -1.869, "structure_is_from": "the Materials Project"}], "energy_above_that_mixture_meV_per_atom": 26}, "structure": {"cell": {"a": 6.779, "b": 6.831, "c": 3.201}, "sites": [["Hf", "2a", 0, 0, 0], ["Sn", "2c", 0.5, 0, 0.5], ["O", "4h", 0.1957, 0, 0.5], ["O", "4i", 0, 0.3062, 0]], "relaxed_in": "r²SCAN", "before_relaxation": {"source": "a calculated one, made by putting other elements into a structure from the Materials Project or the Crystallography Open Database and relaxing it with the learned potential PET-OMat", "space_group": "Cmmm", "cell": {"a": 6.857, "b": 6.897, "c": 3.218}, "sites": [["Hf", "2a", 0, 0, 0], ["Sn", "2c", 0.5, 0, 0.5], ["O", "4h", 0.1934, 0, 0.5], ["O", "4i", 0, 0.3049, 0]]}}, "notes_on_the_results": {"notes": ["Through its 6 O, Hf shares edges with 2 Hf, and corners with 8 Sn. Through its 6 O, Sn shares edges with 2 Sn, and corners with 8 Hf.", "Another structure of this formula, one from Alexandria in space group I4_1md, lies 24 meV per atom above the crystal.", "No moments survive from a start with parallel spins.", "The band gap is direct, at Γ."]}, "run_times": {"relaxation_and_ground_state": ["r²SCAN single point, 3 runs (6 atoms): from 5 s (72 k-points) to 7 s (128 k-points, spin-polarised) on 4 vCPUs, summing to 18 s.", "r²SCAN relaxation (6 atoms, 128 k-points, 6 steps): 7 s on 4 vCPUs (Intel Xeon 6975P-C).", "r²SCAN single point with band energies, 2 runs (6 atoms, 128 k-points): 6 s (bands at 4 k-points) and 9 s (bands at 141 k-points) on 4 vCPUs (Intel Xeon).", "r²SCAN+SOC single point with band energies (6 atoms, 72 k-points, bands at 10 k-points): 9 s on 4 vCPUs (Intel Xeon 6975P-C).", "Together these used 3.3 vCPU-minutes."]}}